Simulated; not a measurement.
{"subject": "Diffusion of one Co adatom on one layer of pseudomorphic Ru on Ta(110)", "series": ["Adatoms on one layer of pseudomorphic Ru on Ta(110), in which the adatom changes", "Co adatoms on Ta(110), with a pseudomorphic cap beneath them, in which the cap changes"], "method": {"PBEsol": "Plane-wave PAW in the DFT code, with a cutoff of 420 eV (the middle of a smooth one), 3 × 3 k-points centred on Γ, Gaussian smearing of 0.15 eV extrapolated to zero, and a dipole correction. Spin is collinear, with a free moment. Each site and saddle is converged to 0.03 eV/Å on DFT's own forces, and each saddle's DFT curvature along its path is negative or nearly zero, unless a doubt says otherwise. Forces had an SCF tolerance of 1e-6 eV an atom, which is looser than the default. Each energy had the default, and the program's search for lower electronic states. In a magnetic slab that search keeps the order of the slab's moments.", "r²SCAN+rVV10": "Converged in the same way at its own lattice constant (+0.4%), with a cutoff of 510 eV. Its points began at PBEsol's, and it had no search of its own for other sites or paths.", "RPBE": "Converged in the same way at its own lattice constant (+1.8%), with a cutoff of 420 eV. Its points began at PBEsol's, and it had no search of its own for other sites or paths.", "search": "The learned potential PET-OMat-S v1.0.0, corrected to this case's 90 PBEsol points, proposed the structures. From 11 unlike places it found 7 sites and traced 15 paths between sites, and 2 exchanges with one surface atom, of which DFT followed the lowest if it came within about 0.6 eV of the hops. Every energy here is DFT's, but which sites a saddle joins, and the stability of each point in other directions, rest on that corrected potential.", "left_out": "The energies have no zero-point or thermal part, and no spin–orbit coupling. The cell is neutral, and the surface has no defects but those named."}, "known_errors": ["No measurement on a strained, capped, alloyed or partly covered metal was compared. Against 87 measured barriers on flat faces, mostly of metals, r²SCAN+rVV10's median error is 26% (0.08 eV), more often too high than too low, which misses our mark of 20%. Between cases that share an adatom or a substrate and differ by over 0.1 eV, it has the right order in 169 of 186 pairs, with a mean error of 47% of the mean difference. The measurements have errors too, and those of different laboratories sometimes differ severalfold. On the 67 that all three have, the median errors are 25% in r²SCAN+rVV10, 26% in PBEsol and 19% in RPBE.", "Against 26 measured adsorption energies of metal atoms, nearly all on metals, r²SCAN+rVV10's median error is 26% (0.53 eV; always guessing the measured median gives 15%), and it binds too strongly in 21. That misses our mark of 10%.", "A harder search from other starts, begun on another potential, was made for 24 random cases of this sort. It changed none of 31 barriers by over 0.03 eV, and 2 more had a value in only one of the searches. Rearranged structures are only met by chance, and it met one over 0.1 eV below the usual search's lowest in 1 of those cases. In one its lowest site was 1.6 eV (20%) higher.", "In 15 random cases on flat metals, two more layers with a finer k-mesh and more vacuum changed barriers by a mean of 0.01 eV (2% of their mean size) and at most 0.03 eV, and adsorption energies by a mean of 0.04 eV (1% or less of their mean size) and at most 0.14 eV. In 1 case the larger cell gave no barrier. In one more the two cells' lowest sites were unlike structures, 2.8 eV apart.", "In 11 random cases on flat metals, a wider cell changed barriers by a mean of 0.01 eV (3% of their mean size) and at most 0.07 eV, and adsorption energies by a mean of 0.04 eV (1% of their mean size) and at most 0.11 eV. In one more the two cells' lowest sites were unlike structures, 1.1 eV apart."], "meanings": "An adsorption energy is from the clean slab and the free atom, and is negative where the atom binds. A barrier for hopping is the highest saddle on the lowest route that was found from the adatom's lowest site to a copy of it, less that site's energy. A structure counts as rearranged, and not as a site, if an atom of the slab has left its place, or if the adatom lies over 2 Å below where it would touch the slab from above (by covalent radii). In an exchange the adatom takes a surface atom's place, and that atom becomes the adatom. Its barrier also counts from the lowest site.", "doubts": ["Some of these results are doubtful; see the notes after them."], "energies_eV": {"barrier for hopping, in the easiest direction": {"PBEsol": 0.583, "r²SCAN+rVV10": 0.595, "RPBE": 0.515}, "barrier for exchange with a surface atom": {"PBEsol": 0.634, "r²SCAN+rVV10": 0.582, "RPBE": 0.55}, "adsorption energy": {"PBEsol": -5.569, "r²SCAN+rVV10": -4.399, "RPBE": -3.982}}, "agreement_between_methods": ["The barrier for hopping spans 0.080 eV among these 3 methods, or 14% of their mean size.", "The adsorption energy spans 1.587 eV among these 3 methods, or 34% of their mean size.", "Of the easiest hop and exchange, the easiest hop is lower in PBEsol and RPBE, while the two lie within 0.02 eV in r²SCAN+rVV10.", "They agree on the sign of each energy that more than one of them gives."], "rates_per_second": {"about": "At 25, 100, 250 and 400 °C, for crossing one copy of that saddle from the site that its barrier counts from, by transition-state theory with no tunnelling or recrossing. The prefactors haven't been checked against measurements, and an error of 0.1 eV in a barrier changes a rate 49-fold at 25 °C and 5.6-fold at 400 °C.", "hopping, in the easiest direction": {"prefactor": "6.2e12, 7.8e12, 1.1e13, 1.4e13 (assumed to be kT/h, so these rates may be tenfold off or more)", "PBEsol": "8.7e2, 1.0e5, 2.6e7, 6.1e8", "r²SCAN+rVV10": "5.4e2, 7.2e4, 2.0e7, 4.9e8", "RPBE": "1.2e4, 8.6e5, 1.2e8, 2.0e9", "fastest_over_slowest": "23, 12, 5.9, 4"}, "exchange with a surface atom": {"prefactor": "6.2e12, 7.8e12, 1.1e13, 1.4e13 (assumed to be kT/h, so these rates may be tenfold off or more)", "PBEsol": "1.2e2, 2.1e4, 8.5e6, 2.5e8", "r²SCAN+rVV10": "9.0e2, 1.1e5, 2.7e7, 6.2e8", "RPBE": "3.1e3, 2.9e5, 5.5e7, 1.1e9", "fastest_over_slowest": "26, 14, 6.4, 4.3"}}, "routes_in_PBEsol": {"barrier for hopping, in the easiest direction": "Routes of this height span the whole plane. On the corrected potential one of them has 4 moves, of 1.3, 0.9, 0.9 and 1.3 Å, and advances by (2.8, 0.0) Å.", "barrier for exchange with a surface atom": "On the corrected potential the Ru atom that is pushed out ends 3.1 Å from where the adatom was, along [001]."}, "sites_and_saddles_in_PBEsol": {"lowest site": {"place": "a long bridge (the lattice's own site)", "nearest_neighbours_A": "2 Ru at 2.28, 2 Ru at 2.43, 1 Ta at 2.52", "height_over_the_clean_slab's_outermost_atom_A": 0.86, "most_displaced_atom_of_the_slab": "Ru, by 0.38 Å", "adatom's_Bader_charge_e": -0.19, "adatom's_Hirshfeld_moment_muB": 0.0, "change_in_the_work_function_eV": 0.11, "atoms_around_the_adatom_A": "Co 0.00 0.00 0.00; Ru -1.24 -1.76 -0.75; Ru 1.24 1.76 -0.75; Ru 1.88 -1.32 -0.80; Ru -1.88 1.32 -0.80; Ta 0.00 0.00 -2.52; Ta 0.91 -2.68 -2.75; Ta -0.91 2.68 -2.75; Ta 2.83 0.04 -2.75; Ta -2.83 -0.04 -2.75; Ru 3.86 1.33 -0.85; Ru -3.86 -1.33 -0.85; Ru 0.02 -4.08 -0.85; Ru -0.02 4.08 -0.85"}, "saddle of the hop": {"energy_over_the_lowest_site_eV": 0.583, "nearest_neighbours_A": "1 Ru at 2.25, 1 Ru at 2.29, 1 Ta at 2.42, 1 Ta at 2.49, 1 Ru at 2.55", "height_over_the_clean_slab's_outermost_atom_A": 0.06, "most_displaced_atom_of_the_slab": "Ru, by 1.22 Å, with its neighbours 1 Co at 2.25, 1 Ru at 2.42, 1 Ru at 2.43, 1 Ta at 2.60, 1 Ta at 2.90, 1 Ta at 2.92 Å", "adatom's_Bader_charge_e": -0.32, "adatom's_Hirshfeld_moment_muB": 0.0, "change_in_the_work_function_eV": 0.13, "adatom's_rough_share_of_the_motion_along_the_path": 0.35, "atoms_around_the_adatom_A": "Co 0.00 0.00 0.00; Ru 1.51 -1.64 0.30; Ru -1.00 2.05 0.22; Ta -1.36 0.25 -1.98; Ta 1.55 0.23 -1.94; Ru -2.20 -1.29 -0.04; Ru 2.35 1.65 -0.04; Ta -0.34 -2.43 -1.79; Ta 0.55 2.93 -1.85; Ru -3.39 1.44 -0.08; Ru 3.78 -0.87 -0.06; Ta 2.51 -2.45 -1.96"}, "saddle of the exchange": {"energy_over_the_lowest_site_eV": 0.634, "nearest_neighbours_A": "1 Ru at 2.22, 1 Ta at 2.42, 1 Ru at 2.44, 1 Ru at 2.47, 1 Ru at 2.51", "height_over_the_clean_slab's_outermost_atom_A": 0.43, "most_displaced_atom_of_the_slab": "Ru, by 1.25 Å, with its neighbours 1 Co at 2.22, 1 Ru at 2.47, 1 Ru at 2.48, 1 Ru at 2.57, 1 Ta at 2.58 Å", "adatom's_Bader_charge_e": -0.15, "adatom's_Hirshfeld_moment_muB": 0.54, "cell's_moment_muB": 0.55, "change_in_the_work_function_eV": 0.16, "adatom's_rough_share_of_the_motion_along_the_path": 0.58, "atoms_around_the_adatom_A": "Co 0.00 0.00 0.00; Ru -1.25 -1.81 0.31; Ta 0.44 0.49 -2.33; Ru -1.45 1.92 -0.43; Ru 2.23 -0.97 -0.44; Ru 1.54 1.95 -0.37; Ta -2.38 0.42 -2.28; Ta -1.50 -2.26 -2.22; Ta 1.33 -2.21 -2.40; Ru 0.42 -3.50 -0.41; Ru -3.49 -1.04 -0.41; Ta -0.51 3.15 -2.38; Ta 3.26 0.48 -2.30"}, "end of the exchange": {"nearest_neighbours_A": "1 Ru at 2.26, 1 Ta at 2.36, 2 Ru at 2.57, 1 Ru at 2.60", "height_over_the_clean_slab's_outermost_atom_A": 0.07, "most_displaced_atom_of_the_slab": "Ru, by 1.61 Å, with its neighbours 1 Co at 2.26, 1 Ru at 2.43, 2 Ru at 2.49, 1 Ta at 2.59 Å", "place": "in the place of the atom that it pushed out", "adatom's_Bader_charge_e": -0.21, "adatom's_Hirshfeld_moment_muB": 0.0, "change_in_the_work_function_eV": 0.08, "atoms_around_the_adatom_A": "Co 0.00 0.00 0.00; Ru -1.21 -1.72 0.85; Ta 0.62 0.87 -2.11; Ru -1.34 2.19 -0.07; Ru 2.51 -0.53 -0.07; Ru 1.50 2.12 -0.10; Ta -1.30 -1.84 -1.74; Ta -2.21 0.83 -1.98; Ta 1.53 -1.81 -1.98; Ru -3.21 -0.51 -0.02; Ru 0.59 -3.20 -0.02; Ta -0.37 3.52 -1.98; Ta 3.44 0.82 -1.98"}, "other site 1": {"energy_over_the_lowest_site_eV": 0.219, "nearest_neighbours_A": "1 Ru at 2.28, 1 Ru at 2.34, 1 Ru at 2.35, 1 Ta at 2.45, 1 Ta at 2.82, 1 Ta at 2.88", "height_over_the_clean_slab's_outermost_atom_A": 0.27, "most_displaced_atom_of_the_slab": "Ru, by 1.21 Å, with its neighbours 1 Co at 2.28, 1 Ru at 2.44, 1 Ru at 2.45, 1 Ta at 2.54, 1 Ta at 2.82, 1 Ta at 2.87 Å", "adatom's_Bader_charge_e": -0.24, "adatom's_Hirshfeld_moment_muB": 0.51, "cell's_moment_muB": 0.68, "change_in_the_work_function_eV": 0.15, "atoms_around_the_adatom_A": "Co 0.00 0.00 0.00; Ru -1.87 1.31 0.05; Ru 2.16 0.86 -0.22; Ru -0.28 -2.32 -0.21; Ta 0.90 -0.72 -2.16; Ta -0.05 1.98 -2.00; Ta -1.96 -0.72 -1.98; Ru 2.68 -2.10 -0.27; Ru 0.96 3.38 -0.21; Ru -3.05 -2.30 -0.21; Ru -4.07 0.28 -0.21; Ta -2.92 1.97 -2.16; Ta 2.83 2.01 -2.26; Ru -1.81 3.74 -0.23"}, "other site 2": {"energy_over_the_lowest_site_eV": 0.536, "nearest_neighbours_A": "2 Ru at 2.29, 2 Ta at 2.41", "height_over_the_clean_slab's_outermost_atom_A": -0.0, "most_displaced_atom_of_the_slab": "Ru, by 1.12 Å, with its neighbours 1 Co at 2.29, 1 Ru at 2.42, 1 Ru at 2.45, 1 Ta at 2.65, 1 Ta at 2.86, 1 Ta at 2.91 Å", "adatom's_Bader_charge_e": -0.34, "adatom's_Hirshfeld_moment_muB": 0.0, "change_in_the_work_function_eV": 0.12, "atoms_around_the_adatom_A": "Co 0.00 0.00 0.00; Ru -1.32 1.83 0.36; Ru 1.32 -1.83 0.36; Ta -1.47 0.02 -1.91; Ta 1.47 -0.02 -1.91; Ru -2.27 -1.47 0.02; Ru 2.27 1.47 0.02; Ta 0.44 2.65 -1.73; Ta -0.44 -2.66 -1.73; Ru -3.61 1.14 -0.01; Ru 3.61 -1.14 -0.01; Ta -2.40 2.70 -1.90; Ta 2.40 -2.70 -1.90"}, "other site 3": {"energy_over_the_lowest_site_eV": 0.537, "nearest_neighbours_A": "2 Ru at 2.29, 2 Ta at 2.41", "height_over_the_clean_slab's_outermost_atom_A": -0.0, "most_displaced_atom_of_the_slab": "Ru, by 0.99 Å, with its neighbours 1 Co at 2.29, 1 Ru at 2.42, 1 Ru at 2.45, 1 Ta at 2.65, 1 Ta at 2.86, 1 Ta at 2.91 Å", "adatom's_Bader_charge_e": -0.34, "adatom's_Hirshfeld_moment_muB": 0.0, "change_in_the_work_function_eV": 0.12, "atoms_around_the_adatom_A": "Co 0.00 0.00 0.00; Ru -1.32 1.83 0.36; Ru 1.32 -1.83 0.36; Ta 1.47 -0.02 -1.91; Ta -1.47 0.02 -1.91; Ru 2.27 1.47 0.02; Ru -2.27 -1.47 0.02; Ta 0.44 2.65 -1.73; Ta -0.44 -2.66 -1.73; Ru -3.61 1.14 -0.01; Ru 3.61 -1.15 -0.01; Ta -2.40 2.70 -1.90; Ta 2.40 -2.70 -1.90"}}, "clean_surface": {"work_function_eV": {"PBEsol": 4.49, "r²SCAN+rVV10": 4.37, "RPBE": 4.17}, "top_layer's_d_band_centre_from_the_Fermi_level_eV": {"PBEsol": {"Ru": -1.21}}, "largest_Hirshfeld_moment_of_an_atom_muB": {"PBEsol": 0.0, "r²SCAN+rVV10": 0.78, "RPBE": 0.0}}, "free_atom": {"moment_muB": {"PBEsol": 3.0, "r²SCAN+rVV10": 3.0, "RPBE": 3.0}}, "notes_on_the_results": {"doubts": ["At the lowest site the atom lies at least partly within the top layer, so it is no ordinary adatom, and a hop's barrier includes its climb out.", "The methods give the adatom unlike spins at its lowest site, with 0.0 μB in PBEsol, 1.9 μB in r²SCAN+rVV10 and 1.0 μB in RPBE.", "The clean slab is magnetic in r²SCAN+rVV10 (up to 0.78 μB on an atom), but not in PBEsol and RPBE. That magnetism may be an error of the functional, which its values then carry.", "The clean slab takes another structure in PBEsol and RPBE than in r²SCAN+rVV10, so their values are for unlike surfaces."]}, "run_times": ["r²SCAN+rVV10 relaxation of a bulk metal in the DFT code (1 atoms): 12 s on 8 vCPUs (AMD EPYC).", "r²SCAN+rVV10 relaxation of a clean slab (64 atoms): 2,377 s on 16 vCPUs (AMD EPYC).", "PBEsol relaxation of a bulk metal in the DFT code (1 atoms): 8 s on 8 vCPUs (AMD EPYC).", "PBEsol relaxation of a clean slab, 2 runs (64 atoms): 88 to 425 s each on 16 vCPUs (AMD EPYC).", "search for sites and paths on the learned potential PET-OMat-S v1.0.0 (65 atoms): 149 s on 8 vCPUs (AMD EPYC).", "PBEsol single points that steer the search in the DFT code, 12 runs (65 atoms): 120 to 712 s each on 16 vCPUs (AMD EPYC, Intel Xeon, Intel Xeon 6975P-C).", "search for sites and paths on the learned potential PET-OMat-S v1.0.0, corrected to the DFT points so far, 11 runs (65 atoms): 224 to 518 s each on 8 vCPUs (AMD EPYC, Intel Xeon).", "PBEsol points that settle a minimum, and its search for lower states, in the DFT code, 4 runs (65 atoms): 600 to 1,433 s each on 16 vCPUs (AMD EPYC, Intel Xeon 6975P-C).", "PBEsol points that settle a saddle, and its search for lower states, in the DFT code, 6 runs (65 atoms): 895 to 1,880 s each on 16 vCPUs (AMD EPYC, Intel Xeon, Intel Xeon 6975P-C).", "PBEsol single point of a clean slab, with the search for lower states, in the DFT code (64 atoms): 488 s on 16 vCPUs (AMD EPYC).", "PBEsol states of a free atom in the DFT code (1 atoms): 26 s on 8 vCPUs (AMD EPYC).", "r²SCAN+rVV10 single point of a clean slab, with the search for lower states, in the DFT code (64 atoms): 2,003 s on 16 vCPUs (Intel Xeon).", "r²SCAN+rVV10 states of a free atom in the DFT code (1 atoms): 152 s on 8 vCPUs (AMD EPYC).", "r²SCAN+rVV10 points that settle a minimum, and its search for lower states, in the DFT code, 2 runs (65 atoms): 5,554 to 8,080 s each on 16 vCPUs (Intel Xeon, Intel Xeon Platinum 8488C).", "r²SCAN+rVV10 points that settle a saddle, and its search for lower states, in the DFT code, 4 runs (65 atoms): 5,743 to 10,137 s each on 16 vCPUs (Intel Xeon, Intel Xeon 6975P-C).", "RPBE relaxation of a bulk metal in the DFT code (1 atoms): 9 s on 8 vCPUs (AMD EPYC).", "RPBE relaxation of a clean slab, 2 runs (64 atoms): 101 to 519 s each on 16 vCPUs (AMD EPYC).", "RPBE single point of a clean slab, with the search for lower states, in the DFT code (64 atoms): 1,254 s on 16 vCPUs (Intel Xeon).", "RPBE states of a free atom in the DFT code (1 atoms): 30 s on 8 vCPUs (AMD EPYC).", "RPBE points that settle a minimum, and its search for lower states, in the DFT code, 2 runs (65 atoms): 744 to 1,995 s each on 16 vCPUs (AMD EPYC, Intel Xeon).", "RPBE points that settle a saddle, and its search for lower states, in the DFT code, 4 runs (65 atoms): 1,216 to 1,324 s each on 16 vCPUs (AMD EPYC, AMD EPYC 9755, Intel Xeon 6975P-C).", "PBEsol single points that steer the search in the DFT code (65 atoms): 13 s on one H100.", "PBEsol points that settle a minimum, and its search for lower states, in the DFT code, 2 runs (65 atoms): 76 to 79 s each on one H100.", "PBEsol points that settle a saddle, and its search for lower states, in the DFT code, 3 runs (65 atoms): 55 to 89 s each on one H100.", "search for sites and paths on the learned potential PET-OMat-S v1.0.0, corrected to the DFT points so far (65 atoms): 508 s on 16 vCPUs (AMD EPYC).", "r²SCAN+rVV10 points that settle a saddle, and its search for lower states, in the DFT code (65 atoms): 127 s on one H100.", "RPBE points that settle a saddle, and its search for lower states, in the DFT code (65 atoms): 55 s on one H100."]}